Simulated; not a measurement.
{"material": "amorphous Ti₄₈Ta₂₅Nb₇Te₂₀ oxide", "nominal_atomic_percent": {"Nb": 2.22, "O": 68.35, "Ta": 7.91, "Te": 6.33, "Ti": 15.19}, "how_its_cells_were_made": "The learned potential PET-MAD-S 1.6 cooled 6 melts of about 99 atoms (starting temperature 2900 to 3900 K) at 64 to 86 K/ps, with its pressure corrected to DFT's, to 45% of their starting temperature, and then to 300 K in a few ps. VASP, in r²SCAN+rVV10 without spin, then relaxed each glass's atoms and volume at 0 K. Springs kept the hot anions from pairing. So fast a quench leaves more disorder than a real glass has, and the composition may really crystallise or unmix.", "cell": "Number 3 of 6. One cell's values scatter about the glass's.", "atoms_in_the_cell": {"Nb": 2, "O": 67, "Ta": 8, "Te": 6, "Ti": 15}, "structure": {"method": "A learned potential's quench, last relaxed in r²SCAN+rVV10 by our DFT code.", "cubic_cell_side_angstrom": 10.873, "positions_angstrom": {"Nb": [[5.43, 0.36, 6.2], [0.64, 0.58, 5.36]], "O": [[4.94, 3.63, 10.62], [6.09, 0.57, 1.23], [0.61, 6.3, 8.38], [4.04, 9.88, 6.67], [5.58, 5.19, 2.13], [3.37, 9.03, 3.8], [8.52, 6.13, 2.41], [4.78, 8.86, 9.35], [4.75, 4.31, 5.12], [4.25, 6.67, 0.1], [8.72, 8.61, 1.06], [8.12, 2.36, 10.0], [5.8, 0.29, 8.07], [10.08, 1.77, 8.21], [8.39, 10.52, 9.01], [8.91, 8.88, 4.43], [1.47, 6.92, 10.67], [10.46, 2.26, 0.09], [2.75, 5.78, 2.22], [10.06, 4.17, 9.21], [6.64, 7.11, 0.4], [10.63, 5.0, 5.9], [5.37, 10.3, 4.55], [7.7, 4.32, 4.33], [7.57, 4.81, 0.42], [2.06, 5.05, 4.84], [0.64, 9.67, 4.05], [7.52, 0.31, 3.28], [8.52, 4.46, 7.39], [1.23, 3.97, 7.64], [9.8, 10.86, 6.0], [0.85, 0.38, 1.75], [0.29, 6.99, 4.35], [8.88, 7.18, 6.59], [6.64, 1.81, 5.26], [1.32, 10.57, 6.96], [8.71, 6.73, 9.5], [5.87, 3.24, 7.34], [9.07, 3.32, 1.92], [3.45, 5.16, 7.06], [10.21, 5.57, 0.39], [6.59, 2.87, 2.35], [7.1, 8.28, 7.83], [3.47, 0.49, 1.95], [6.35, 7.88, 5.17], [0.16, 10.69, 9.7], [0.82, 2.9, 2.57], [2.05, 0.77, 3.97], [3.45, 2.67, 8.58], [9.93, 1.14, 3.81], [2.14, 9.09, 9.04], [3.56, 8.91, 1.11], [3.66, 3.2, 2.93], [4.47, 6.7, 4.16], [2.59, 2.48, 0.38], [8.85, 2.54, 5.98], [2.22, 7.48, 6.83], [7.36, 10.43, 6.13], [6.66, 9.6, 10.71], [6.64, 5.55, 6.4], [1.33, 8.39, 2.02], [6.26, 5.67, 9.07], [4.02, 1.68, 5.95], [8.97, 0.4, 0.99], [5.99, 8.85, 2.25], [4.79, 7.22, 7.3], [0.53, 2.31, 5.88]], "Ta": [[5.71, 5.38, 10.8], [8.55, 6.81, 0.63], [10.34, 1.64, 1.97], [4.14, 3.33, 6.86], [7.85, 6.28, 7.91], [3.55, 8.52, 7.78], [10.28, 3.37, 7.31], [2.29, 10.02, 2.66]], "Te": [[5.83, 1.3, 2.97], [0.35, 5.07, 4.11], [0.76, 5.23, 9.95], [4.06, 2.01, 10.23], [0.46, 9.49, 8.32], [10.36, 8.37, 3.28]], "Ti": [[9.45, 0.95, 9.74], [7.55, 10.23, 1.45], [7.6, 4.41, 2.54], [6.76, 9.77, 8.85], [2.56, 7.24, 1.13], [9.07, 3.58, 10.8], [8.45, 0.85, 5.07], [1.62, 5.68, 6.84], [5.01, 6.14, 5.87], [5.16, 8.46, 0.29], [7.29, 3.66, 5.98], [7.85, 8.57, 5.91], [5.17, 8.58, 3.83], [4.12, 5.01, 3.22], [2.46, 2.06, 2.3]]}}, "density": {"method": "The volume that VASP's r²SCAN+rVV10 gave after the learned potential's quench.", "known_error": "It was 4% from the measured density (root mean square) in 45 oxide glasses and dense films.", "g_per_cm3": 5.41}, "thermal_conductivity": {"method": "Calculated by the harmonic theory of Allen and Feldman, in r²SCAN+rVV10 without spin, by our plane-wave PAW DFT code. That relaxed the cell's atoms again at its volume, to 0.003 eV/Å, and found its force constants by perturbation theory, at 500 eV and Γ. They were interpolated to 4×4×4 wavevectors, with the long-ranged forces of the Born charges. A mode's diffusivity sums its couplings to the others by the heat flux, and we gave that sum's delta function a Gaussian's standard deviation of 1.2 meV, which is four spacings of the lower half of the modes. The modes have Bose–Einstein statistics, and the structure is frozen at every temperature. Anharmonicity, the long free paths of sound waves, any electrons' heat and a film's interfaces are left out.", "known_error": "It usually reads low, and it failed its check on films. For about 55 bulk oxide glasses at room temperature, it gave a median 0.8 of the measured value, and 0.65 to 1.1 for eight in ten. About a quarter of those were measured as diffusivities, which we multiplied by our own heat capacities. For 19 oxide and nitride films the median was 0.8 too, but that range was 0.5 to 1.6, and it predicted the changes between one laboratory's films no better than assuming none. In–Zn and In–Ga–Zn oxides read 0.45 to 0.75, and no oxide of Hf or Zr could be checked. Other temperatures are nearly unchecked, and the cold values can be much lower still, as Si₃N₄'s was at 100 K.", "at_300_k_w_per_m_k": 0.756, "along_x_y_and_z_at_300_k_w_per_m_k": [0.709, 0.806, 0.754], "by_temperature_w_per_m_k": {"100 K": 0.355, "150 K": 0.502, "200 K": 0.614, "250 K": 0.696, "300 K": 0.756, "400 K": 0.834, "500 K": 0.879, "600 K": 0.906}}, "dielectric_response": {"method": "Perturbation theory in r²SCAN+rVV10 by our DFT code, on a shifted 2×2×2 mesh, with the ions' part from the harmonic modes at Γ. One soft mode can dominate that part in a cell.", "known_error": "These weren't themselves checked against measurements. In 356 oxide cells both constants were a median 2% above those of a method in VASP, whose static constant erred by about 25% against measured oxides. That one was 1.6 to 1.8 times too high for five of nine films with much La or Zr, and only 0.4 to 0.6 of the four highest measured constants, those of Nb₂O₅, SrTa₂O₆, LaLuO₃ and a bismuth borate.", "electronic_dielectric_constant": 4.95, "static_dielectric_constant": 23.6, "mean_born_charges_e": {"Nb": 6.37, "O": -2.53, "Ta": 6.58, "Te": 4.3, "Ti": 5.22}}, "run_times": ["r²SCAN+rVV10 relaxation, perturbation theory with a field and Allen–Feldman sums in our DFT code (98 atoms): 681 s on 16 vCPUs (AMD EPYC)."]}